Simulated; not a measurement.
{"formula": "Pb2SiO4", "space_group": "C2/c", "property": "orbital make-up of the electronic states", "method": {"name": "r²SCAN, with Löwdin's projections of the states", "program": "our DFT code", "known_error": "In our tests on 61 crystals, our DFT code and VASP agreed within 0.05 eV on a centre and 1 point on a share nine times in ten, but another choice of orbitals often changes a share by 10 to 60% of itself, and typically moves a centre by 0.1 eV, or by 0.3 for an early metal's d and 0.7 for a metal's p."}, "notes": ["Our DFT code projects the states on free atoms' orbitals, made orthogonal by Löwdin's method, and our own script averages over energy, so counts and shares are approximate.", "A shell's centre is the mean energy of the middle 80% of its filled states, over all its element's atoms, and its marks are the means around their 10% and 90% points. Its count includes its share of the bonds, so a formally empty shell has one too.", "What a shell has below the lowest energy that is counted, as in the 2s bands of N, O and F, is left out, so its count can be short.", "Energies are from the valence-band top, and states are counted down to −12 eV, or −17 for Pb 6s. A shell may have gaps between its marks, so its centre is a mean and needn't be a level. Weight in a distant band can pull a mark far out, and the centre too.", "The shares of the highest filled and the lowest empty state are means over any states that are degenerate with them. Those within 0.3 eV can differ, since a flatter band nearby can outweigh that state.", "The rest of the states lies in shells that aren't named, such as most elements' outer s, or in no orbital, as between the atoms.", "These states are calculated without spin–orbit coupling, which would split Pb 6p.", "The remaining notes are on the crystal's structure and ground state.", "The gap in r²SCAN is typically 20 to 30% too narrow, by our tests.", "With spin–orbit coupling a gap in r²SCAN is usually too narrow, so it needn't be nearer the real one than the gap without."], "caution": "The crystal's structure or ground state is in some doubt; see the notes after the results.", "values": {"filled_shells": {"Pb 6s": {"electrons_per_atom": 1.8, "centre_eV": -5.71, "lower_mark_eV": -7.7, "upper_mark_eV": -0.7}, "Pb 6p": {"electrons_per_atom": 1.1, "centre_eV": -2.9, "lower_mark_eV": -5.5, "upper_mark_eV": -0.9}, "Si 3p": {"electrons_per_atom": 0.9, "centre_eV": -5.11, "lower_mark_eV": -8.0, "upper_mark_eV": -2.5}, "O 2p": {"electrons_per_atom": 5.1, "centre_eV": -3.02, "lower_mark_eV": -6.7, "upper_mark_eV": -1.1}}, "shares_within_0.3_eV_of_the_valence_band_top_percent": {"O 2p": 63, "Pb 6s": 27, "Pb 6p": 9, "the rest": 2}, "shares_within_0.3_eV_of_the_conduction_band_bottom_percent": {"Pb 6p": 70, "O 2p": 11, "Pb 6s": 2, "the rest": 16}, "shares_of_the_highest_filled_state_percent": {"O 2p": 64, "Pb 6s": 26, "Pb 6p": 9, "the rest": 2}, "shares_of_the_lowest_empty_state_percent": {"Pb 6p": 70, "O 2p": 11, "Pb 6s": 2, "Si 3p": 1, "the rest": 17}}, "structure": {"cell": {"a": 12.248, "b": 7.605, "c": 19.495, "beta": 96.88}, "sites": [["Pb", "8f", 0.1207, 0.1256, 0.4835], ["Pb", "8f", 0.1243, 0.3761, 0.9912], ["Pb", "8f", 0.1994, 0.1229, 0.1552], ["Pb", "8f", 0.2323, 0.3737, 0.6573], ["Si", "8f", 0.0234, 0.1595, 0.8305], ["Si", "8f", 0.0234, 0.4106, 0.3306], ["O", "4e", 0, 0.343, 0.25], ["O", "4e", 0, 0.9079, 0.25], ["O", "8f", 0.0311, 0.3746, 0.8284], ["O", "8f", 0.0792, 0.3558, 0.1281], ["O", "8f", 0.0795, 0.1059, 0.6286], ["O", "8f", 0.1389, 0.0868, 0.8687], ["O", "8f", 0.1392, 0.3387, 0.3688], ["O", "8f", 0.2031, 0.376, 0.543], ["O", "8f", 0.2047, 0.1265, 0.0427]], "relaxed_in": "r²SCAN", "starting_structure": "a measured one from the Crystallography Open Database"}, "ground_state": {"method": "r²SCAN", "program": "our DFT code", "energy_above_hull_meV_per_atom": 0, "magnetic_order": "none"}, "notes_on_the_results": {"notes": ["The remaining notes are on the crystal's structure and ground state.", "The crystal's relaxation began in space group C2 with 56 atoms in the primitive cell, and ended within 0.03 Å of the higher symmetry of space group C2/c.", "The ground state's band edges weren't searched for again with spin–orbit coupling, so its gap with that may be too wide."]}, "run_times": {"this_property": ["Our DFT code, r²SCAN single point with density of states (56 atoms, 48 k-points, 243-point k-mesh for the density of states): 13 min on 16 vCPUs (Intel Xeon)."]}}